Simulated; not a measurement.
{"formula": "CeZr7O16", "space_group": "P1", "property": "relaxed structure and formation energy", "method": {"name": "r²SCAN", "program": "dft", "known_error": "On oxides and halides in our tests, it missed measured formation enthalpies by 0.07 eV per atom and volumes by 1% on average. Its competing phases and elements may have used any of our builds. Put on one zero, their energies agreed within 0.13 meV per atom in nine of ten, but about one magnetic run in fifty ended in another state."}, "notes": ["A learned potential took the relaxation's first steps, and DFT finished it. No distortion of lower symmetry was looked for, except any that an order of spins or orbitals brings, so the crystal may be unstable against one.", "The hull is built from a list of measured and predicted phases of these elements, in the same method. Most of those were relaxed by a learned potential and then loosely by DFT, which in a few left the potential's cell as it was.", "In our tests the cohesive energies of 22 transition metals missed by 0.4 eV per atom on average, and a compound carries its elements' errors in proportion.", "A label such as Zr1 counts that element's sites, in the structure's order.", "The formation energy is relative to fcc Ce, ω-Zr (lower in r²SCAN than its usual form) and O₂ molecules.", "The relaxed crystal is itself among the listed phases, one from the Materials Project.", "The gap in r²SCAN is typically 20 to 30% too narrow, by our tests."], "caution": "Some of these results are doubtful; see the notes after them.", "structure": {"cell": {"a": 6.885, "b": 7.389, "c": 7.419, "alpha": 90.37, "beta": 116.57, "gamma": 116.52}, "sites": [["Ce", "1a", -0.0019, -0.002, -0.0008], ["Zr", "1a", 0.4169, 0.8922, 0.9698], ["Zr", "1a", 0.4197, 0.4042, 0.4788], ["Zr", "1a", 0.4917, 0.9634, 0.5348], ["Zr", "1a", 0.4988, 0.4643, 0.0404], ["Zr", "1a", 0.9126, 0.9413, 0.4329], ["Zr", "1a", 0.9139, 0.4332, 0.9297], ["Zr", "1a", 0.9942, 0.5048, 0.4961], ["O", "1a", 0.057, 0.2587, 0.4615], ["O", "1a", 0.0682, 0.7476, 0.9614], ["O", "1a", 0.176, 0.8383, 0.6166], ["O", "1a", 0.1923, 0.355, 0.1235], ["O", "1a", 0.2309, 0.5548, 0.8435], ["O", "1a", 0.2342, 0.0664, 0.3636], ["O", "1a", 0.3558, 0.6489, 0.5072], ["O", "1a", 0.3621, 0.1479, 0.9956], ["O", "1a", 0.553, 0.9389, 0.2877], ["O", "1a", 0.5675, 0.4458, 0.7942], ["O", "1a", 0.6716, 0.0864, 0.8689], ["O", "1a", 0.6822, 0.5834, 0.3768], ["O", "1a", 0.7167, 0.812, 0.1022], ["O", "1a", 0.7303, 0.3191, 0.5961], ["O", "1a", 0.8451, 0.9727, 0.6664], ["O", "1a", 0.8582, 0.4761, 0.1791]], "relaxed_in": "r²SCAN", "before_relaxation": {"source": "a calculated one from the Alexandria database", "space_group": "P1", "cell": {"a": 6.944, "b": 7.474, "c": 7.496, "alpha": 90.28, "beta": 116.49, "gamma": 116.45}, "sites": [["Ce", "1a", 0, 0, 0], ["Zr", "1a", 0.4173, 0.8921, 0.9706], ["Zr", "1a", 0.4197, 0.4031, 0.4794], ["Zr", "1a", 0.4919, 0.9628, 0.5365], ["Zr", "1a", 0.4982, 0.4641, 0.041], ["Zr", "1a", 0.9127, 0.9423, 0.4322], ["Zr", "1a", 0.9143, 0.4339, 0.929], ["Zr", "1a", 0.9937, 0.5058, 0.4952], ["O", "1a", 0.0578, 0.2593, 0.4636], ["O", "1a", 0.0682, 0.7491, 0.9641], ["O", "1a", 0.1758, 0.8383, 0.6159], ["O", "1a", 0.1912, 0.3538, 0.1224], ["O", "1a", 0.2309, 0.5563, 0.8446], ["O", "1a", 0.2342, 0.067, 0.3632], ["O", "1a", 0.3542, 0.6481, 0.5051], ["O", "1a", 0.3604, 0.1475, 0.9945], ["O", "1a", 0.5544, 0.9403, 0.2884], ["O", "1a", 0.5671, 0.4458, 0.7943], ["O", "1a", 0.6717, 0.0862, 0.8689], ["O", "1a", 0.6815, 0.5828, 0.3761], ["O", "1a", 0.7179, 0.8129, 0.102], ["O", "1a", 0.7307, 0.3197, 0.5964], ["O", "1a", 0.8442, 0.97, 0.6674], ["O", "1a", 0.8565, 0.4739, 0.1784]]}}, "values": {"formation_energy_eV_per_atom": -3.708, "energy_above_hull_meV_per_atom": 31, "cohesive_energy_eV_per_atom": 7.43, "band_gap_eV": 2.33, "density_g_per_cm3": 5.89, "volume_Å3_per_atom": 12.16, "magnetic_order": "none", "dimensions_of_bonding": 3, "is_polar": true, "nearest_neighbours_Å": {"Zr–O": 2.02, "Ce–O": 2.16}, "neighbours": {"Ce": "7 O at 2.16 to 2.41 Å", "Zr1, Zr2, Zr3, Zr4, Zr5, Zr6 and Zr7": "7 O at 2.02 to 2.34 Å", "O1, O7, O9, O10 and O16": "3 Zr at 2.05 to 2.21 Å", "O2 and O15": "2 Zr at 2.02 to 2.15 Å and 1 Ce at 2.16 to 2.18 Å", "O3, O5, O12 and O14": "4 Zr at 2.16 to 2.34 Å", "O4": "3 Zr (1 at 2.15, 1 at 2.27 and 1 at 2.31 Å) and 1 Ce at 2.30 Å", "O6, O11 and O13": "3 Zr at 2.13 to 2.28 Å and 1 Ce at 2.28 to 2.41 Å", "O8": "2 Zr at 2.05 and 2.11 Å and 1 Ce at 2.26 Å"}, "shortest_distances_of_other_pairs_Å": {"Zr–Zr": 3.37, "Ce–Zr": 3.4}, "lowest_mixture_of_other_formulas": [{"formula": "ZrO2", "space_group": "P2_1/c", "share_of_atoms": 0.875, "formation_energy_eV_per_atom": -3.742, "structure_is_from": "the Materials Project"}, {"formula": "CeO2", "space_group": "Fm-3m", "share_of_atoms": 0.125, "formation_energy_eV_per_atom": -3.718, "structure_is_from": "the Materials Project"}], "energy_above_that_mixture_meV_per_atom": 31}, "notes_on_the_results": {"notes": ["Through its 7 O, Ce shares edges with 7 Zr, and corners with 4 Zr. Through its 7 O, each Zr shares edges with 0 to 2 Ce and 5 to 7 Zr, and corners with 0 to 1 Ce and 3 to 4 Zr.", "Another structure of this formula, one from the Materials Project in space group P-4m2, lies 9 meV per atom above the crystal.", "No moments survive from a start with parallel spins.", "Whether the band gap is direct is left open, since the calculated cell is nearly 2 copies of a smaller one, whose bands it folds together."]}, "run_times": {"relaxation_and_ground_state": ["The learned potential PET-MAD, first guess at the structure, which DFT may not use (24 atoms): 18 s on 4 vCPUs (AMD EPYC).", "r²SCAN single point, 2 runs (24 atoms): 21 s (36 k-points, spin-polarised) and 34 s (150 k-points) on 16 vCPUs (Intel Xeon).", "r²SCAN relaxation (24 atoms, 36 k-points, 6 steps): 47 s on 16 vCPUs (Intel Xeon).", "r²SCAN single point with band energies, 3 runs (24 atoms, 36 k-points): from 11 s (bands at 30 k-points) to 37 s (bands at 125 k-points) on 16 vCPUs, summing to 64 s.", "Together these used 45 vCPU-minutes."]}}